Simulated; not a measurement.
{"formula": "Zr3Pd3Sb4", "space_group": "I-43d", "property": "orbital make-up of the electronic states", "method": {"name": "r²SCAN, with Löwdin's projections of the states", "program": "our DFT code", "known_error": "In our tests on 61 crystals, our DFT code and VASP agreed within 0.05 eV on a centre and 1 point on a share nine times in ten, but another choice of orbitals often changes a share by 10 to 60% of itself, and typically moves a centre by 0.1 eV, or by 0.3 for an early metal's d and 0.7 for a metal's p."}, "notes": ["Our DFT code projects the states on free atoms' orbitals, made orthogonal by Löwdin's method, and our own script averages over energy, so counts and shares are approximate.", "A shell's centre is the mean energy of the middle 80% of its filled states, over all its element's atoms, and its marks are the means around their 10% and 90% points. Its count includes its share of the bonds, so a formally empty shell has one too.", "Energies are from the valence-band top, and states are counted down to −12 eV, or −17 for Zr 4d, Sb 5s and Sb 5p. A shell may have gaps between its marks, so its centre is a mean and needn't be a level. Weight in a distant band can pull a mark far out, and the centre too.", "The shares of the highest filled and the lowest empty state are means over any states that are degenerate with them. Those within 0.3 eV can differ, since a flatter band nearby can outweigh that state.", "The rest of the states lies in shells that aren't named, such as most elements' outer s, or in no orbital, as between the atoms. Most metals' empty p shells aren't projected on, so their neighbours' counts and shares take in part of that weight.", "These states are calculated without spin–orbit coupling, which would split Sb 5p."], "caution": "The crystal's structure or ground state is in some doubt; see the notes after the results.", "structure": {"cell": {"a": 9.419}, "sites": [["Zr", "12a", 0.375, 0, 0.25], ["Pd", "12b", 0.875, 0, 0.25], ["Sb", "16c", 0.089, 0.089, 0.089]], "relaxed_in": "r²SCAN", "starting_structure": "a calculated one from the Alexandria database"}, "values": {"filled_shells": {"Zr 4d": {"electrons_per_atom": 3.0, "centre_eV": -2.14, "lower_mark_eV": -6.1, "upper_mark_eV": -0.4}, "Pd 4d": {"electrons_per_atom": 9.2, "centre_eV": -3.84, "lower_mark_eV": -5.2, "upper_mark_eV": -2.1}, "Sb 5s": {"electrons_per_atom": 1.6, "centre_eV": -9.49, "lower_mark_eV": -10.9, "upper_mark_eV": -3.8}, "Sb 5p": {"electrons_per_atom": 3.6, "centre_eV": -3.06, "lower_mark_eV": -5.6, "upper_mark_eV": -0.5}}, "shares_within_0.3_eV_of_the_valence_band_top_percent": {"Sb 5p": 43, "Zr 4d": 38, "Pd 4d": 10, "Sb 5s": 1, "the rest": 8}, "shares_within_0.3_eV_of_the_conduction_band_bottom_percent": {"Zr 4d": 67, "Pd 4d": 13, "Sb 5p": 10, "Sb 5s": 1, "the rest": 9}, "shares_of_the_highest_filled_state_percent": {"Sb 5p": 52, "Zr 4d": 26, "Pd 4d": 6, "Sb 5s": 3, "the rest": 13}, "shares_of_the_lowest_empty_state_percent": {"Zr 4d": 65, "Pd 4d": 17, "Sb 5p": 9, "the rest": 8}}, "ground_state": {"method": "r²SCAN", "program": "our DFT code", "energy_above_hull_meV_per_atom": 58, "magnetic_order": "none"}, "notes_on_the_results": {"notes": ["The remaining notes are on the crystal's structure and ground state.", "Without spin–orbit coupling, a narrow gap in r²SCAN of a compound of Sb, Te, Hg or Tl can be too wide as well as too narrow."]}, "run_times": {"this_property": ["Our DFT code, r²SCAN single point with density of states (20 atoms, 5×5×5 k-mesh, 9×9×9 k-mesh for the density of states): 56 s on 16 vCPUs (AMD EPYC)."]}}